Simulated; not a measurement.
{"formula": "Y2Sc4Se9", "space_group": "P-3c1", "property": "refractive index and optical absorption", "method": {"name": "r²SCAN+rVV10 by independent particles, moved to HSE06's gap, without excitons, local fields, phonons or spin–orbit coupling", "program": "dft", "known_error": "In our tests on 54 crystals with direct gaps over 1.2 eV, it missed the refractive index measured below the gap by 3% on average, while Abbe numbers were about a quarter too high, and absorption near the edge was often only half the measured."}, "notes": ["The onsets share the error of HSE06's gap. In our tests on 150 semiconductors to which it gave 1 to 4 eV, HSE06 missed the measured gap by 0.3 eV on average, and was up to about 1 eV too narrow in ionic ones.", "The remaining notes are on the crystal's structure and ground state.", "The gap in r²SCAN+rVV10 is typically 20 to 30% too narrow, by our tests."], "caution": "Some of these results are doubtful; see the notes after them.", "structure": {"cell": {"a": 6.867, "c": 18.722}, "sites": [["Y", "4c", 0, 0, 0.1512], ["Sc", "4d", "1/3", "2/3", 0.01], ["Sc", "4d", "1/3", "2/3", 0.3215], ["Se", "6f", 0.3225, 0, 0.25], ["Se", "12g", 0.0201, 0.3717, 0.9172]], "relaxed_in": "r²SCAN+rVV10", "starting_structure": "a calculated one from the Alexandria database"}, "values": {"refractive_index_at_long_wavelengths": 2.71, "electronic_permittivity": 7.36, "refractive_index_at_589_nm": 3.06, "refractive_index_at_589_nm_by_polarisation": {"across c": 3.03, "along c": 3.1}, "birefringence_at_long_wavelengths": 0.017, "birefringence_at_589_nm": 0.066, "abbe_number": null, "onset_of_direct_absorption_at_1_per_μm_eV": 2.45, "onset_above_band_gap_eV": 0.18, "onset_of_direct_absorption_at_10_per_μm_eV": 2.78, "direct_absorption_at_589_nm_per_μm": 0, "efficiency_of_an_ideal_solar_cell_0.5_μm_thick_by_direct_absorption_percent": 12.4}, "ground_state": {"method": "r²SCAN+rVV10", "program": "dft", "energy_above_hull_meV_per_atom": 52, "magnetic_order": "none"}, "notes_on_the_results": {"notes": ["Every transition is moved up by 0.61 eV, which makes the least direct gap 2.39 eV, as in HSE06. The band gap in HSE06 is 2.27 eV, and without phonons nothing is absorbed between the two.", "The transition across r²SCAN+rVV10's least direct gap, at Γ, is allowed: its Kane energy 2|p|²/m is 1.04 eV, as a mean over polarisations (0.00 across c and 3.1 along c).", "Some polarisation reaches 1 per μm at 2.40 eV, and at 2.56 eV all of them do, a spread of 0.16 eV. By axis, it is first reached at 2.56 eV across c and 2.40 eV along c.", "Up to 9 eV, the mean ε₂, smoothed by 0.1 eV, has a peak of 9.9 at 3.6 eV.", "The mean index rises by 0.4778 from 656 to 486 nm, for an Abbe number of 4.3, which doesn't count, since the crystal absorbs at or near those wavelengths.", "Sunlight (AM1.5G) offers 9.4 mA/cm² above the band gap of 2.27 eV, of which a film 500 nm thick on a mirror, with no reflection at its front, absorbs 6.8 by direct transitions. With only the radiative loss of a perfect absorber with that gap, a film's efficiency would be 12.4%.", "Spin–orbit coupling, which is left out, narrows the least direct gap by 0.12 eV, and may move the onsets by as much."]}, "run_times": {"this_property": ["HSE06 single point with band energies (30 atoms, 9 k-points, bands at 4 k-points): 56 s on 32 vCPUs (Intel Xeon).", "r²SCAN+rVV10 single point with independent-particle optics (30 atoms, 36 k-points, 408 bands, k·p interpolation between the k-points): 49 s on 16 vCPUs (AMD EPYC).", "r²SCAN+rVV10 single point with independent-particle optics (30 atoms, 36 k-points, 1 k-point for the optics, 113 empty bands): 21 s on 16 vCPUs (AMD EPYC).", "Together these used 49 vCPU-minutes."]}}